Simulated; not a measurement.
{"formula": "Ba8Bi3Sb2", "space_group": "Cmmm", "property": "magnetic ground state among collinear orders", "method": {"name": "r²SCAN+rVV10", "program": "dft", "known_error": "On metals with no moment on V to Ni or in an f shell in our tests, it told rightly whether a magnet has a net moment or is an antiferromagnet in 4 of 7, gave moments to 7 of 18 that have no magnetic order, and made weak magnets' moments several times too large. Its competing phases and elements may have used any of our builds. Put on one zero, their energies agreed within 0.13 meV per atom in nine of ten, but about one magnetic run in fifty ended in another state."}, "notes": ["The values with spin–orbit coupling rest on a further run, with no atom moved and the spins started along c. All the others leave it out.", "The polarisation is averaged over about 0.1 eV."], "caution": "Some of these results are doubtful; see the notes after them.", "structure": {"cell": {"a": 11.921, "b": 16.852, "c": 5.933}, "sites": [["Ba", "4i", 0, 0.1304, 0], ["Ba", "4i", 0, 0.3838, 0], ["Ba", "8q", 0.2365, 0.3759, 0.5], ["Bi", "2c", 0.5, 0, 0.5], ["Bi", "4g", 0.2281, 0, 0], ["Sb", "4j", 0, 0.2387, 0.5]], "relaxed_in": "r²SCAN+rVV10", "starting_structure": "a calculated one from the Alexandria database"}, "values": {"magnetic_order": "ferromagnetic", "kind_of_order_is_decided_in_this_method": false, "net_moment_μB_per_formula_unit": 0.92, "magnetisation_T": 0.018, "spin_polarisation_at_fermi_level_percent": 49, "with_spin_orbit": {"net_spin_moment_μB_per_formula_unit": 0.84}, "without_it_on_the_same_k_points": {"net_spin_moment_μB_per_formula_unit": 0.84}, "list_of_orders": [{"order": "parallel spins", "energy_meV_per_magnetic_atom": 0}, {"order": "no moments", "energy_meV_per_magnetic_atom": 5.0}]}, "ground_state": {"method": "r²SCAN+rVV10", "program": "dft", "energy_above_hull_meV_per_atom": 88}, "notes_on_the_results": {"notes": ["By their coarse meshes of k-points, the list's energies can be several meV off.", "The magnetic order is undecided, since the lowest states are too close to rank with confidence. One of them has no moments, and the values are for another. The moment lies between the atoms. DFT often gives a metal weak moments that the real one lacks, so this one's may not be real.", "This is the lowest state found from eight collinear starts. The list's distances and energies, per Ba, are from rougher runs with fewer k-points, on the structure relaxed from parallel spins. With the two compared states relaxed and with the full k-points, the best other state lies 3.7 meV per Ba higher. Most of the moment lies outside the spheres of the atoms that count as magnetic, so these energies aren't couplings between those atoms' spins.", "It isn't a half-metal: the minority spin has a gap of 0.63 eV, but the Fermi level lies 0.11 eV above it."]}}